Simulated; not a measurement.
{"formula": "NbVNi2", "space_group": "P4/mmm", "property": "magnetocrystalline anisotropy and orbital moments", "method": {"name": "r²SCAN with spin–orbit coupling, in the projected form, by second variation, summed by tetrahedra", "program": "dft", "known_error": "On 20 ferromagnetic metals in our tests, given their measured structures and orders, it had the measured easy direction for 16 and the anisotropy constant within a factor of two for 10, but another order can reverse its sign. r²SCAN has no unique form for spins that can tilt. On 60 random magnets with small cells, in the DFT code but with smearing, older PAW data and coarser k-meshes, the spin–orbit part in its multicollinear form, which we trust less, differed from the projected form's by a median of 21%, and had the other sign for 6. In the projected form, second variation came within 10% of self-consistent runs for 56 of the 58 of those that had both."}, "notes": ["In the calculated order, spins are opposed in all of the V–V pairs at 2.63 Å and in none at 3.72 Å. The real crystal's pattern can be another.", "The anisotropy is for 0 K, and includes the dipolar energy. We haven't tested the orbital moments against measurements.", "The remaining notes are on the crystal's structure and ground state.", "r²SCAN can give a metal moments that are too large, or that the real one lacks, and can choose the wrong order."], "structure": {"cell": {"a": 2.633, "c": 7.452}, "sites": [["Nb", "1a", 0, 0, 0], ["V", "1b", 0, 0, 0.5], ["Ni", "2h", 0.5, 0.5, 0.2656]], "relaxed_in": "r²SCAN", "starting_structure": "a calculated one from the Alexandria database"}, "values": {"anisotropy_constant_MJ_per_m3": 0.11, "anisotropy_energy_meV_per_magnetic_atom": 0.036, "easy_axis": "c", "direction_is_clear_of_the_k_point_error": true, "orbital_moments_μB": {"spins along c": {"V": -0.012}, "spins along a": {"V": -0.003}}}, "ground_state": {"method": "r²SCAN", "program": "dft", "energy_above_hull_meV_per_atom": 105, "magnetic_order": "antiferromagnetic"}, "notes_on_the_results": {"notes": ["Spin–orbit coupling is added to the collinear state by second variation. In r²SCAN the spin moments within atomic spheres are Nb ±0.03, V ±0.74 μB.", "The easy axis is c. Spins at right angles to it, along a, cost 0.0362 meV per magnetic atom more, so K = 0.112 MJ/m³, to within about 0.006 from the k-points and how they are summed.", "In meV per magnetic atom, the energy along a less that along c is made of +0.0280 from spin–orbit coupling in second variation with smearing, +0.0037 from removing the smearing and +0.0044 from the dipolar fields between the atoms (without a sample's shape). Half the change in each element's spin–orbit energy is Nb +0.0023, V +0.0068, Ni +0.0176. That splits what two elements cause together equally between them, and would add up to the first part if second order were exact.", "Orbital moments are means over a site's atoms, projected on orthogonalised (Löwdin) atomic orbitals, in second variation, and positive where parallel to the atom's spin.", "The dipolar part is summed over the spin density of the run without spin–orbit coupling. It leaves out each atom's field on itself, taking an atom to be all the points that lie nearest to it. With touching spheres as the atoms, it would be +0.0045 meV per magnetic atom, in place of +0.0044.", "In its projected form, r²SCAN sees the spin density only along the direction that is being tested, so a tilt of the spins away from that direction has no exchange field.", "The finest k-mesh has 3,456 points. The directions' energies are summed on it by tetrahedra, which have no smearing but converge more slowly with the k-mesh. The density, the spin and orbital moments and the elements' shares have a Gaussian smearing of 0.1 eV. The PAW data and the cutoff, of 528 eV, are the defaults of the DFT code."]}, "run_times": {"this_property": ["r²SCAN single point (8 atoms, 432 k-points, spin-polarised): 19 s on 4 vCPUs (Intel Xeon).", "NumPy and SciPy, dipolar sum over the spin density: 3 s on 4 vCPUs (Intel Xeon).", "r²SCAN single point with force-theorem magnetic anisotropy, continued from the converged state (8 atoms, 432 k-points, 3,456-point k-mesh for the non-self-consistent bands, spin-polarised): 2.2 min on 4 vCPUs (Intel Xeon).", "Together these used 10 vCPU-minutes."]}}